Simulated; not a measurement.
{"formula": "Ti5Ga2Sb", "space_group": "I4/mcm", "property": "electric field gradients and quadrupole couplings", "method": {"name": "r²SCAN", "program": "dft", "known_error": "In our tests on 74 crystals, none a known magnet or with a U, 83 quadrupole couplings lay typically 10% from the measured ones, but small ones can be far off, and in four salts with nearly degenerate d orbitals Fe's Mössbauer splittings were mostly 1.6 to 3 times too large."}, "notes": ["The gradients are for atoms at rest. Vzz is the tensor's principal value of largest size. A coupling is the size of eQVzz/h, for the isotope's tabulated quadrupole moment Q (Stone, IAEA, INDC(NDS)-0833, 2021). A site's number counts its element's sites in the structure's order.", "Spin–orbit coupling is left out, which can move the gradients at and beside Sb. In our tests it moved some heavy elements' by next to nothing, and Bi's in Bi₂Se₃ by over half.", "The remaining notes are on the crystal's structure and ground state.", "r²SCAN can give a metal moments that are too large, or that the real one lacks, and can choose the wrong order."], "caution": "Some of these results are doubtful; see the notes after them.", "structure": {"cell": {"a": 6.83, "c": 11.797}, "sites": [["Ti", "4c", 0, 0, 0], ["Ti", "16l", 0.16, 0.66, 0.1501], ["Ga", "8h", 0.3636, 0.8636, 0], ["Sb", "4a", 0, 0, 0.25]], "relaxed_in": "r²SCAN", "starting_structure": "a calculated one from the Alexandria database"}, "values": {"sites": {"Ti1": {"Vzz_1e21_V_per_m2": 6.15, "asymmetry": 0.12, "isotope": "49Ti", "quadrupole_coupling_size_MHz": 36.7, "highest_NQR_line_MHz": 7.86}, "Ti2": {"Vzz_1e21_V_per_m2": 2.04, "asymmetry": 0.51, "isotope": "49Ti", "quadrupole_coupling_size_MHz": 12.2, "highest_NQR_line_MHz": 2.54}, "Ga": {"Vzz_1e21_V_per_m2": -5.02, "asymmetry": 0.47, "isotope": "69Ga", "quadrupole_coupling_size_MHz": 20.7, "highest_NQR_line_MHz": 10.7}, "Sb": {"Vzz_1e21_V_per_m2": 3.81, "asymmetry": 0.17, "Vzz_axis": "along c (towards a neighbouring Ti)", "isotope": "121Sb", "quadrupole_coupling_size_MHz": 50.0, "highest_NQR_line_MHz": 14.9}}}, "ground_state": {"method": "r²SCAN", "program": "dft", "energy_above_hull_meV_per_atom": 51, "magnetic_order": "ferromagnetic", "kind_of_order_is_decided_in_this_method": false}, "notes_on_the_results": {"notes": ["By Löwdin's projections, Sb's p orbital along the axis of Vzz holds 1.28 electrons, and the two across it 1.29 each on average. These counts move charge from anions to cations, so they compare only between sites with like neighbours, and to about 0.03 electron. In our tests an imbalance of under 0.2 electron followed the gradient poorly.", "At Ti1, Ti2 and Ga, a coarser mesh of k-points may change the gradient by up to a quarter, or by 0.04 × 10²¹ V/m² where it is small.", "The gradients are those of the magnetic state, whose order, uneven filling of the orbitals or slight distortion can give a site a gradient or an asymmetry that the structure's symmetry forbids. Where it makes a site's atoms differ, the largest is given. Vzz runs from +1.75 to +2.04 at Ti2 and from −5.02 to +2.96 at Ga. An NQR line leaves out the hyperfine field of that order, which would split it.", "The remaining notes are on the crystal's structure and ground state.", "The magnetic order is undecided, since the lowest states are too close to rank with confidence.", "In its magnetic order, a distortion strains the crystal by up to 0.2% and shifts atoms by up to 0.04 Å, which is averaged out in the structure that is given."]}, "run_times": {"this_property": ["r²SCAN single point with electric field gradients, 2 runs (16 atoms, spin-polarised): 1.8 min (800 k-points) and 3.5 min (300 k-points) on 16 vCPUs.", "r²SCAN single point (16 atoms, 300 k-points, spin-polarised): 1.7 min on 16 vCPUs (Intel Xeon).", "Together these used 1.9 vCPU-hours."]}}